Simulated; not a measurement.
{"formula": "La2CoInSn", "space_group": "P4/mmm", "property": "optical response and colour of a metal", "method": {"name": "r²SCAN", "program": "dft", "known_error": "In our tests on 21 metals, its reflectance near 633 nm missed the measured one by 4 percentage points in the median, but by 19 to 28 in copper, TiN and AuAl₂, and in an earlier test by 38 in VN."}, "notes": ["The spectrum is that of independent particles, without local fields or spin–orbit coupling. The free electrons' damping isn't calculated, but taken as 0.1 eV. The transitions between bands are smeared by 0.1 eV, and their lifetimes, which would smooth peaks and dips, are left out.", "A reflectance is a flat surface's at normal incidence, and the colour is that of its mirror reflection in daylight. They and ε are means over polarisations. The film is free-standing and has that mean ε, and the sunlight is AM1.5G. The sphere is far smaller than the wavelength, and a value for a range is a mean over photon energy. The dip is the lowest clear local minimum from 390 to 750 nm, and its place is only rough.", "r²SCAN misplaces the f levels of La, so the transitions from or to them are unreliable.", "The lowest plasmon is taken as the first energy at which ε₁ rises through zero with an ε₂ under 2, or under 5 if that zero is sharp. The strongest peak of energy loss can lie far higher. Over 8 eV ε₁ often grazes zero, so the plasmon can be many eV wide, and another zero could have counted. Its energy hasn't been tested against measurement.", "The remaining notes are on the crystal's structure and ground state.", "r²SCAN puts the magnetic metals Cr, Fe and Co too low in energy beside many of their compounds, so one that has been made can seem unstable, most of all where that element is among its competing phases."], "structure": {"cell": {"a": 5.213, "c": 4.967}, "sites": [["La", "2e", 0, 0.5, 0.5], ["Co", "1b", 0, 0, 0.5], ["In", "1a", 0, 0, 0], ["Sn", "1c", 0.5, 0.5, 0]], "relaxed_in": "r²SCAN", "starting_structure": "a calculated one from the Alexandria database"}, "values": {"unscreened_plasma_energy_of_free_electrons_eV": 3.44, "least_unscreened_plasma_energy_over_polarisations_eV": 2.56, "polarisation_of_plasmon_and_onset": "across c", "lowest_plasmon_eV": 12.36, "interband_onset_eV": null, "reflectance_percent": {"450 nm": 52, "550 nm": 52, "633 nm": 49, "650 nm": 49}, "permittivity_at_633_nm": {"ε1": 3.7, "ε2": 17}, "dip_in_reflectance": {"wavelength_nm": 650, "reflectance_percent": 49}, "interband_ε2": {"0.5 eV": 40, "0.75 eV": 37, "1 eV": 43, "1.25 eV": 35, "1.5 eV": 21, "2 eV": 17, "3 eV": 15, "5 eV": 7.6}, "colour_CIELAB": {"L*": 77, "a*": -3, "b*": -1, "C*": 3}, "sunlight_absorbed_by_an_opaque_piece_percent": 43, "daylight_through_a_10_nm_film_percent": 23, "width_of_hyperbolic_range_eV": 0.0, "absorption_of_a_small_sphere_in_water_um2_per_um3": {"400 to 700 nm": 14, "700 to 1350 nm": 5.0}, "mean_interband_ε2_from_800_to_2500_nm": 36}, "ground_state": {"method": "r²SCAN", "program": "dft", "energy_above_hull_meV_per_atom": 160, "magnetic_order": "none"}, "notes_on_the_results": {"notes": ["The free electrons' plasma energy is 3.44 eV (3.8 across c and 2.6 along c). The plasmon is given for light polarised across c, where the crystal conducts best. That polarisation's ε₁ first rises through zero at 0.64 eV, but with an ε₂ of 51 that is too damped to count as a plasmon. The lowest zero that is sharp, or has little loss, is the plasmon at 12.36 eV.", "Up to 8 eV, the mean ε₂ of the transitions between bands has local peaks of 44 at 1.0 eV and 22 at 2.3 eV. For light polarised across c, the ε₂ of the transitions between bands is already over 1 at 0.3 eV, the lowest energy that is looked at, so no onset is given. A clear window, in which it stays under 1 just above the plasmon, is looked for only where the plasmon lies under 5 eV.", "At 633 nm, by axis, ε is −0.52 + 18i across c and 12 + 14i along c. Depending on the polarisation, it reflects 53% across c and 43% along c, a contrast of 10 points.", "The absorption of a small sphere of it in water has no strong, clear peak between 0.5 and 5 eV, but rises to 71 μm² per μm³ by 5 eV. The sphere's plasmon needs ε₁ near −3.5 and a small ε₂.", "From 1.01 eV to 2.02 eV, ε₁ is negative for one polarisation and positive for another, and that is the widest of several such stretches. But to count as hyperbolic it has to be larger in size than ε₂ in both, and no such range is 0.05 eV wide. Within that stretch it comes nearest at 1.56 eV, where ε is −11 + 24i across c and 10 + 12i along c."]}, "run_times": {"this_property": ["r²SCAN single point with independent-particle optics (5 atoms, 432 k-points, 102 bands, k·p interpolation between the k-points): 46 s on 4 vCPUs (AMD EPYC)."]}}